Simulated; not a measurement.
{"formula": "Ca2AgPaS5", "space_group": "Cmc2_1", "property": "Bader charges", "method": {"name": "r²SCAN+rVV10, with Bader's analysis of the density", "program": "our DFT code", "known_error": "In our tests on over 100 crystals, our DFT code's and VASP's mean charges of an element differed by 0.01 e in the median, and by about 0.3 e at most, in perchlorates, where our DFT code's match a calculation with all the electrons."}, "notes": ["Sites are numbered by element in the order of the structure's list, and are given only where an element's atoms differ by 0.05 e or more.", "A Bader charge is not an oxidation state: in a salt it's usually smaller, and in an alloy it also counts how the atoms share the space.", "Our own script averages the atoms' charges, and gives any maximum of the density on a bond between two like atoms of a non-metal or metalloid to those atoms.", "The values leave out spin–orbit coupling.", "The remaining notes are on the crystal's structure and ground state.", "Few compounds of Pa have been made, so a missing competing phase is likelier than usual.", "r²SCAN+rVV10 puts Cu's and Ag's filled d levels too high, so such a compound's gap is typically 0.6 to 1.1 eV too narrow, and can close.", "With spin–orbit coupling a gap in r²SCAN+rVV10 is usually too narrow, so it needn't be nearer the real one than the gap without."], "values": {"mean_charges_e": {"Ag": 0.31, "Ca": 1.53, "Pa": 2.33, "S": -1.14}, "charges_of_unlike_sites_e": {"S1": -1.31, "S2": -1.26, "S3": -1.08, "S4": -1.04, "S5": -1.02}, "mean_basin_volumes_Å3": {"Ag": 21.6, "Ca": 13.9, "Pa": 18.8, "S": 31.3}}, "structure": {"cell": {"a": 4.032, "b": 16.216, "c": 13.743}, "sites": [["Ag", "4a", 0, 0.0988, 0], ["Ca", "4a", 0, 0.4343, 0.2543], ["Ca", "4a", 0, 0.4296, 0.9809], ["Pa", "4a", 0, 0.2653, 0.6242], ["S", "4a", 0, -0.0041, 0.8663], ["S", "4a", 0, 0.1035, 0.6193], ["S", "4a", 0, 0.2498, 0.2495], ["S", "4a", 0, 0.2523, 0.9934], ["S", "4a", 0, 0.4249, 0.6161]], "relaxed_in": "r²SCAN+rVV10", "starting_structure": "a calculated one from the Alexandria database"}, "ground_state": {"method": "r²SCAN+rVV10", "program": "our DFT code", "energy_above_hull_meV_per_atom": 58, "magnetic_order": "none"}, "run_times": {"this_property": ["Our DFT code, r²SCAN+rVV10 single point with Bader charges (18 atoms, 96 k-points): 37 s on 16 vCPUs (Intel Xeon)."]}}